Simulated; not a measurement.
{"formula": "YAlCO", "space_group": "P6_3mc", "property": "lattice thermal conductivity", "of": {"temperature_K": 300}, "method": {"name": "the phonons' Boltzmann equation with three-phonon, four-phonon and isotope scattering, and wave-like tunnelling between branches, on forces from r²SCAN", "program": "The DFT code, phono3py 4.13 and FourPhonon 1.3, with our own scripts for the force constants", "known_error": "In our test of r²SCAN near 300 K on 44 crystals that are bonded in three dimensions, it lay typically 13% above single crystals' measured values and 50% above polycrystals', and one in ten was off by a factor of 2."}, "notes": ["The conductivity is a mean over directions, for the perfect lattice as it is at 0 K, whether or not that survives to this temperature.", "The force constants were fitted to the forces in 108 randomly displaced supercells, with Born charges found by perturbation theory with r²SCAN.", "The strongest bonds set the cubic forces' share, which says little of a loosely held atom.", "The carriers' medians are weighted by the heat that each mode carries, and that of the free path needn't be the product of the other two. These medians follow whichever modes still carry the heat, so more scattering can raise them.", "Branches are counted from the lowest at each wavevector.", "The phonons' mesh has 1,445 wavevectors, and a listed mode's share of the heat is that of all its equivalent wavevectors together. The modes nearest Γ also stand for the longer waves that the mesh misses, so their shares, and those of the lowest frequencies, depend on the mesh.", "Tunnelling between branches is in the conductivity, and is left out of the shares of the heat and of the medians.", "The grains' walls are taken to scatter every phonon. The values by axis within one grain include tunnelling.", "The crystal is taken as perfectly ordered, and any mixing of its elements on one kind of site, as in a solid solution, would usually lower the conductivity, and greatly if their masses differ widely.", "Wavevectors q are in the reciprocal axes of the conventional cell.", "The remaining notes are on the crystal's structure and ground state.", "The gap in r²SCAN is typically 20 to 30% too narrow, by our tests."], "structure": {"cell": {"a": 3.44, "c": 10.445}, "sites": [["Y", "2b", "1/3", "2/3", 0], ["Al", "2a", 0, 0, 0.2208], ["C", "2b", "1/3", "2/3", 0.65], ["O", "2a", 0, 0, 0.3929]], "relaxed_in": "r²SCAN", "starting_structure": "a calculated one, made by putting other elements into a structure from the Materials Project or the Crystallography Open Database and relaxing it with the learned potential PET-OMat"}, "values": {"conductivity_W_per_m_K": 20, "conductivity_by_axis_W_per_m_K": {"a": 20, "b": 20, "c": 21}, "isotopically_pure_conductivity_W_per_m_K": 20, "conductivity_in_100_nm_grains_W_per_m_K": 10, "conductivity_by_axis_within_one_100_nm_grain_W_per_m_K": {"a": 11, "b": 11, "c": 8.2}, "frequency_below_which_heat_is_carried_in_100_nm_grains_cm-1": {"50%": 135, "90%": 298}, "percent_of_heat_by_the_lowest_three_branches_in_100_nm_grains": 47, "lattice_thermal_diffusivity_mm2_per_s": 8.8, "isochoric_heat_capacity_MJ_per_m3_K": 2.32, "heat_carriers": {"median_free_path_nm": 81, "median_speed_km_per_s": 4.4, "median_lifetime_ps": 15, "percent_of_heat_capacity_that_carries_half_the_heat": 0.85}, "frequency_below_which_heat_is_carried_cm-1": {"50%": 88, "90%": 228}, "percent_of_heat_by_frequency_cm-1": {"0 to 50": 16, "50 to 100": 38, "100 to 150": 21, "150 to 200": 14, "200 to 250": 4, "250 to 300": 3, "300 to 350": 2, "over 350": 3}, "percent_of_heat_by_branch": {"1": 19, "2": 16, "3": 30, "4": 9, "5": 11, "6": 5, "7 to 24": 9}, "modes_that_carry_the_most_heat": [{"branch": 3, "at": "q = (0, 0, 1/5)", "equivalent_wavevectors": 2, "frequency_cm-1": 53, "speed_km_per_s": 8.2, "lifetime_ps": 200, "percent_of_heat": 6.9}, {"branch": 3, "at": "q = (1/17, 0, 0)", "equivalent_wavevectors": 6, "frequency_cm-1": 53, "speed_km_per_s": 8.0, "lifetime_ps": 77, "percent_of_heat": 6.9}, {"branch": 3, "at": "q = (1/17, 0, 1/5)", "equivalent_wavevectors": 12, "frequency_cm-1": 75, "speed_km_per_s": 7.9, "lifetime_ps": 37, "percent_of_heat": 5.6}, {"branch": 1, "at": "q = (1/17, 0, 1/5)", "equivalent_wavevectors": 12, "frequency_cm-1": 41, "speed_km_per_s": 4.5, "lifetime_ps": 100, "percent_of_heat": 5.0}, {"branch": 2, "at": "q = (1/17, 0, 0)", "equivalent_wavevectors": 6, "frequency_cm-1": 32, "speed_km_per_s": 4.8, "lifetime_ps": 93, "percent_of_heat": 3.0}, {"branch": 1, "at": "q = (1/17, 0, 0)", "equivalent_wavevectors": 6, "frequency_cm-1": 32, "speed_km_per_s": 4.7, "lifetime_ps": 94, "percent_of_heat": 2.9}, {"branch": 2, "at": "q = (1/17, 0, 1/5)", "equivalent_wavevectors": 12, "frequency_cm-1": 45, "speed_km_per_s": 4.7, "lifetime_ps": 51, "percent_of_heat": 2.7}, {"branch": 5, "at": "q = (2/17, 1/17, 1/5)", "equivalent_wavevectors": 24, "frequency_cm-1": 144, "speed_km_per_s": 6.5, "lifetime_ps": 10, "percent_of_heat": 1.5}], "heat_capacity_weighted_anharmonic_linewidth_percent_of_frequency": 1.3, "cubic_forces_at_classical_thermal_displacements_percent_of_harmonic": 14, "four_phonon_percent_of_heat_carrying_phonons_scattering": 3, "tunnelling_percent_of_conductivity": 1}, "ground_state": {"method": "r²SCAN", "program": "dft", "energy_above_hull_meV_per_atom": 23, "magnetic_order": "none"}, "notes_on_the_results": {"notes": ["The conductivity would be 3% higher without four-phonon scattering, and unchanged in the relaxation-time approximation.", "Our own correction for the longest sound waves, which phono3py's mesh samples poorly, gives 14% of the conductivity.", "By the fitted force constants, the lowest optical mode at Γ is 106 cm⁻¹, moving the atoms mostly perpendicular to c, with 87% of its kinetic energy on Y; and the lowest mode of the waves that double the cell, at A, is 74 cm⁻¹, moving the atoms mostly perpendicular to c, with 72% of its kinetic energy on Y and 14% on Al. A mode can be low because its atoms are heavy, so these shares needn't show which atom is held most loosely.", "A separate calculation of its harmonic spectrum, by frozen waves, found no imaginary mode at its own wavevectors."]}, "run_times": {"this_property": ["Drawing of randomly displaced supercells: 1 s on 4 vCPUs (AMD EPYC).", "r²SCAN single point, 88 runs: from 10 s (24 atoms, 18 k-points) to 22 s (40 atoms, 12 k-points) on 4 vCPUs (AMD EPYC), summing to 23 min.", "r²SCAN single point, 24 runs: from 6 s (24 atoms, 48 k-points) to 14 s (40 atoms, 36 k-points) on 16 vCPUs (AMD EPYC), summing to 3.8 min.", "r²SCAN DFPT permittivity and Born charges with their ground state (8 atoms, 192 k-points, further k-points of its own for the field's response): 26 s on 4 vCPUs (AMD EPYC).", "phono3py and FourPhonon, phonon Boltzmann transport with three-phonon scattering and randomly sampled four-phonon processes, after a fit of force constants to given forces (8 atoms, 1,445 three-phonon q-points): 4.4 min on 16 vCPUs (AMD EPYC).", "Together these used 3.8 vCPU-hours."]}}